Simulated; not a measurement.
{"formula": "La2In2Si", "space_group": "Cmcm", "property": "magnetic ground state among collinear orders", "method": {"name": "r²SCAN", "program": "dft", "known_error": "On metals with no moment on V to Ni or in an f shell in our tests, it told rightly whether a magnet has a net moment or is an antiferromagnet in 4 of 7, gave moments to 7 of 18 that have no magnetic order, and made weak magnets' moments several times too large. Its competing phases and elements may have used any of our builds. Put on one zero, their energies agreed within 0.13 meV per atom in nine of ten, but about one magnetic run in fifty ended in another state."}, "notes": ["The moments are spins alone, and a site's is that within a sphere whose radius is about 0.4 of its atom's shortest bond.", "A label such as La2 counts that element's sites, in the structure's order.", "The polarisation is averaged over about 0.1 eV.", "r²SCAN can give a metal moments that are too large, or that the real one lacks, and can choose the wrong order."], "caution": "Some of these results are doubtful; see the notes after them.", "structure": {"cell": {"a": 4.234, "b": 28.236, "c": 4.742}, "sites": [["La", "4c", 0, 0.0783, 0.25], ["La", "4c", 0, 0.7067, 0.25], ["In", "4c", 0, 0.3763, 0.25], ["In", "4c", 0, 0.4751, 0.25], ["Si", "4c", 0, 0.8192, 0.25]], "relaxed_in": "r²SCAN", "starting_structure": "a calculated one from the Open Quantum Materials Database"}, "values": {"magnetic_order": "ferromagnetic", "kind_of_order_is_decided_in_this_method": false, "net_moment_μB_per_formula_unit": 0.45, "magnetisation_T": 0.037, "site_moments_μB": {"La2": 0.13}, "spin_polarisation_at_fermi_level_percent": 8, "list_of_orders": [{"order": "parallel spins", "energy_meV_per_magnetic_atom": 0}, {"order": "no moments", "energy_meV_per_magnetic_atom": 28}]}, "ground_state": {"method": "r²SCAN", "program": "dft", "energy_above_hull_meV_per_atom": 50}, "notes_on_the_results": {"notes": ["A rougher run with slight opposed spins ended close enough in energy to parallel spins that those may not be the lowest, so the kind of order isn't decided.", "By their coarse meshes of k-points, the list's energies can be several meV off.", "This is the lowest state found from seven collinear starts. The list's distances and energies, per magnetic atom, are from rougher runs with fewer k-points, on the structure relaxed from parallel spins. With the two compared states relaxed and with the full k-points, the best other state lies 17.5 meV per magnetic atom higher. One rougher run, whose opposed spins are slight within the atomic spheres, ended 7.2 meV per magnetic atom above parallel spins, and isn't counted among the other states. So parallel spins may lead by less or not at all. The atoms that count as magnetic here are half of the La."]}}